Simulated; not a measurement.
{"formula": "LaYCrN4", "space_group": "P2_1/m", "property": "infrared spectrum", "method": {"name": "r²SCAN, from the harmonic vibrations at Γ and the Born charges", "program": "dft", "known_error": "In our tests of r²SCAN on 200 measured infrared and Raman lines of 41 crystals, half of the frequencies were within 1.6% and nine in ten within 7%, soft ones worst, but no intensity was compared with a measurement."}, "notes": ["By symmetry, the optical modes are 13Ag + 8Bg, seen in Raman spectra alone; and 7Au + 11Bu, seen in infrared spectra alone.", "Only a few kinds of bond are examined in naming a mode's motion, so it may also stretch others.", "The lines are at their harmonic, transverse frequencies, and a negative one is imaginary. Stability away from Γ wasn't calculated. Intensities are areas, averaged over directions and for a mole of the formula as it's written. A relative one has the largest as 100, and is null where symmetry forbids the line. Brackets give the direction of the field that is absorbed. Only the main shares of the kinetic energy are given.", "The remaining notes are on the crystal's structure and ground state.", "The gap in r²SCAN is typically 20 to 30% too narrow, by our tests."], "caution": "Some of these results are doubtful; see the notes after them.", "values": {"infrared_active_lines": 18, "strongest_line_cm-1": null, "as_calculated_for_the_unstable_structure": {"strongest_line_cm-1": 776, "its_intensity_km_per_mol": 2037, "total_intensity_km_per_mol": 8465, "highest_polar_longitudinal_frequency_cm-1": 943, "lines": [{"frequency_cm-1": -60, "symmetry": "Au (∥ b)", "relative_intensity": 6, "raman_active": false, "kinetic_energy": "Y 55%, N 31%"}, {"frequency_cm-1": 99, "symmetry": "Ag", "relative_intensity": null, "raman_active": true, "kinetic_energy": "La 88%"}, {"frequency_cm-1": 104, "symmetry": "Bg", "relative_intensity": null, "raman_active": true, "kinetic_energy": "La 45%, Y 39%, N 16%"}, {"frequency_cm-1": 105, "symmetry": "Bu (⊥ b)", "relative_intensity": 6, "raman_active": false, "kinetic_energy": "La 57%, Y 28%"}, {"frequency_cm-1": 111, "symmetry": "Ag", "relative_intensity": null, "raman_active": true, "kinetic_energy": "La 70%, Y 24%"}, {"frequency_cm-1": 114, "symmetry": "Au (∥ b)", "relative_intensity": 18, "raman_active": false, "kinetic_energy": "N 46%, La 41%"}, {"frequency_cm-1": 118, "symmetry": "Bg", "relative_intensity": null, "raman_active": true, "kinetic_energy": "La 47%, Y 42%"}, {"frequency_cm-1": 154, "symmetry": "Ag", "relative_intensity": null, "raman_active": true, "kinetic_energy": "Y 68%, Cr 17%"}, {"frequency_cm-1": 196, "symmetry": "Ag", "relative_intensity": null, "raman_active": true, "kinetic_energy": "Y 56%, La 35%"}, {"frequency_cm-1": 200, "symmetry": "Bu (⊥ b)", "relative_intensity": 34, "raman_active": false, "kinetic_energy": "La 55%, N 21%, Cr 17%"}, {"frequency_cm-1": 207, "symmetry": "Bg", "relative_intensity": null, "raman_active": true, "kinetic_energy": "N 52%, Cr 44%", "motion": "shifts CrN₄ groups"}, {"frequency_cm-1": 221, "symmetry": "Au (∥ b)", "relative_intensity": 7, "raman_active": false, "kinetic_energy": "N 94%", "motion": "turns CrN₄ groups"}, {"frequency_cm-1": 239, "symmetry": "Bg", "relative_intensity": null, "raman_active": true, "kinetic_energy": "N 85%", "motion": "turns CrN₄ groups"}, {"frequency_cm-1": 240, "symmetry": "Bu (⊥ b)", "relative_intensity": 23, "raman_active": false, "kinetic_energy": "Y 65%, Cr 17%, N 16%", "motion": "stretches Y–N"}, {"frequency_cm-1": 249, "symmetry": "Ag", "relative_intensity": null, "raman_active": true, "kinetic_energy": "Cr 59%, N 37%", "motion": "shifts CrN₄ groups"}, {"frequency_cm-1": 266, "symmetry": "Bu (⊥ b)", "relative_intensity": 25, "raman_active": false, "kinetic_energy": "N 45%, Y 36%, Cr 17%", "motion": "stretches Y–N"}, {"frequency_cm-1": 279, "symmetry": "Au (∥ b)", "relative_intensity": 16, "raman_active": false, "kinetic_energy": "N 79%", "motion": "turns CrN₄ groups"}, {"frequency_cm-1": 286, "symmetry": "Ag", "relative_intensity": null, "raman_active": true, "kinetic_energy": "N 42%, Cr 31%, Y 27%", "motion": "shifts CrN₄ groups"}, {"frequency_cm-1": 303, "symmetry": "Bg", "relative_intensity": null, "raman_active": true, "kinetic_energy": "N 91%", "motion": "turns CrN₄ groups"}, {"frequency_cm-1": 304, "symmetry": "Bu (⊥ b)", "relative_intensity": 7, "raman_active": false, "kinetic_energy": "N 84%", "motion": "turns CrN₄ groups"}, {"frequency_cm-1": 310, "symmetry": "Ag", "relative_intensity": null, "raman_active": true, "kinetic_energy": "N 89%", "motion": "turns CrN₄ groups"}, {"frequency_cm-1": 375, "symmetry": "Au (∥ b)", "relative_intensity": 1, "raman_active": false, "kinetic_energy": "N 70%, Cr 28%", "motion": "bends CrN₄ groups"}, {"frequency_cm-1": 413, "symmetry": "Bg", "relative_intensity": null, "raman_active": true, "kinetic_energy": "N 88%", "motion": "bends CrN₄ groups"}, {"frequency_cm-1": 415, "symmetry": "Au (∥ b)", "relative_intensity": 3, "raman_active": false, "kinetic_energy": "N 93%", "motion": "bends CrN₄ groups"}, {"frequency_cm-1": 453, "symmetry": "Bu (⊥ b)", "relative_intensity": 2, "raman_active": false, "kinetic_energy": "N 82%, Cr 17%", "motion": "bends CrN₄ groups"}, {"frequency_cm-1": 454, "symmetry": "Ag", "relative_intensity": null, "raman_active": true, "kinetic_energy": "N 98%", "motion": "bends CrN₄ groups"}, {"frequency_cm-1": 469, "symmetry": "Bg", "relative_intensity": null, "raman_active": true, "kinetic_energy": "N 92%", "motion": "bends CrN₄ groups"}, {"frequency_cm-1": 486, "symmetry": "Bu (⊥ b)", "relative_intensity": 7, "raman_active": false, "kinetic_energy": "N 82%, Cr 18%", "motion": "bends CrN₄ groups"}, {"frequency_cm-1": 493, "symmetry": "Ag", "relative_intensity": null, "raman_active": true, "kinetic_energy": "N 89%", "motion": "bends CrN₄ groups"}, {"frequency_cm-1": 534, "symmetry": "Ag", "relative_intensity": null, "raman_active": true, "kinetic_energy": "N 87%", "motion": "bends CrN₄ groups"}, {"frequency_cm-1": 553, "symmetry": "Bu (⊥ b)", "relative_intensity": 13, "raman_active": false, "kinetic_energy": "N 88%", "motion": "bends CrN₄ groups"}, {"frequency_cm-1": 773, "symmetry": "Bg", "relative_intensity": null, "raman_active": true, "kinetic_energy": "N 69%, Cr 31%", "motion": "stretches Cr–N antisymmetrically"}, {"frequency_cm-1": 773, "symmetry": "Au (∥ b)", "relative_intensity": 72, "raman_active": false, "kinetic_energy": "N 71%, Cr 29%", "motion": "stretches Cr–N antisymmetrically"}, {"frequency_cm-1": 776, "symmetry": "Bu (⊥ b)", "relative_intensity": 100, "raman_active": false, "kinetic_energy": "N 70%, Cr 30%", "motion": "stretches Cr–N antisymmetrically"}, {"frequency_cm-1": 779, "symmetry": "Ag", "relative_intensity": null, "raman_active": true, "kinetic_energy": "N 69%, Cr 30%", "motion": "stretches Cr–N antisymmetrically"}, {"frequency_cm-1": 840, "symmetry": "Ag", "relative_intensity": null, "raman_active": true, "kinetic_energy": "N 69%, Cr 30%", "motion": "stretches Cr–N antisymmetrically"}, {"frequency_cm-1": 844, "symmetry": "Bu (⊥ b)", "relative_intensity": 57, "raman_active": false, "kinetic_energy": "N 77%, Cr 23%", "motion": "stretches Cr–N antisymmetrically"}, {"frequency_cm-1": 899, "symmetry": "Ag", "relative_intensity": null, "raman_active": true, "kinetic_energy": "N 98%", "motion": "stretches Cr–N symmetrically"}, {"frequency_cm-1": 908, "symmetry": "Bu (⊥ b)", "relative_intensity": 17, "raman_active": false, "kinetic_energy": "N 94%", "motion": "stretches Cr–N"}]}}, "structure": {"cell": {"a": 5.566, "b": 5.528, "c": 6.913, "beta": 108.19}, "sites": [["La", "2e", 0.218, 0.25, 0.4316], ["Y", "2e", 0.2937, 0.25, 0.9618], ["Cr", "2e", 0.7397, 0.25, 0.8119], ["N", "2e", 0.9143, 0.25, 0.0602], ["N", "2e", 0.9383, 0.25, 0.6618], ["N", "4f", 0.4651, 0.5067, 0.2418]], "relaxed_in": "r²SCAN", "starting_structure": "a calculated one from the Alexandria database"}, "ground_state": {"method": "r²SCAN", "program": "dft", "energy_above_hull_meV_per_atom": 44, "magnetic_order": "none"}, "notes_on_the_results": {"notes": ["No line or strength counts as a value, since the structure is unstable.", "The Born charges, as means over directions and each element's atoms, are 4.51 for La, 3.38 for Y, 2.90 for Cr and −2.70 for N. A line's dipole needn't follow from the mean Born charges, since their principal values run from 3.65 to 5.99 for La, from 2.39 to 4.15 for Y and from −4.89 to −1.54 for N.", "An imaginary frequency means that in r²SCAN the crystal would distort along that vibration. Moving the atoms along the vibration at 60i cm⁻¹ would lower the space group to P2_1."]}, "run_times": {"this_property": ["r²SCAN DFPT Γ-point phonons, permittivity and Born charges with their ground state (14 atoms, 72 k-points, further k-points of its own for the field's response): 41 s on 16 vCPUs (AMD EPYC)."]}}